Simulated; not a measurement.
{"formula": "Ni3As2", "space_group": "C2/m", "property": "relaxed structure and formation energy", "method": {"name": "r²SCAN", "program": "dft", "known_error": "On compounds other than oxides and halides in our tests, it missed measured formation enthalpies by 0.06 eV per atom and volumes by 1.6% on average. Its competing phases and elements may have used any of our builds. Put on one zero, their energies agreed within 0.13 meV per atom in nine of ten, but about one magnetic run in fifty ended in another state."}, "notes": ["A learned potential took the relaxation's first steps, and DFT finished it. No distortion of lower symmetry was looked for, except any that an order of spins or orbitals brings, so the crystal may be unstable against one.", "The hull is built from a list of measured and predicted phases of these elements, in the same method. Most of those were relaxed by a learned potential and then loosely by DFT, which in a few left the potential's cell as it was.", "In our tests the cohesive energies of 22 transition metals missed by 0.4 eV per atom on average, and a compound carries its elements' errors in proportion.", "The states at the Fermi level are averaged over about 0.1 eV.", "A label such as Ni1 counts that element's sites, in the structure's order.", "The formation energy is relative to ferromagnetic fcc Ni and black As (not its usual form)."], "structure": {"cell": {"a": 11.989, "b": 3.507, "c": 7.971, "beta": 129.06}, "sites": [["Ni", "2a", 0, 0, 0], ["Ni", "2d", 0, 0.5, 0.5], ["Ni", "4i", 0.1029, 0, 0.7996], ["Ni", "4i", 0.1988, 0, 0.574], ["As", "4i", 0.2526, 0, 0.181], ["As", "4i", 0.4388, 0, 0.7327]], "relaxed_in": "r²SCAN", "before_relaxation": {"source": "a guess, made by putting other elements into another crystal's structure, and relaxing or resizing it with learned potentials", "space_group": "C2/m", "cell": {"a": 11.854, "b": 3.522, "c": 7.931, "beta": 128.29}, "sites": [["Ni", "2a", 0, 0, 0], ["Ni", "2d", 0, 0.5, 0.5], ["Ni", "4i", 0.099, 0, 0.7968], ["Ni", "4i", 0.196, 0, 0.5761], ["As", "4i", 0.2534, 0, 0.1781], ["As", "4i", 0.4363, 0, 0.7328]]}}, "values": {"formation_energy_eV_per_atom": -0.213, "energy_above_hull_meV_per_atom": 82, "cohesive_energy_eV_per_atom": 4.15, "band_gap_eV": 0.0, "states_at_fermi_level_per_eV_per_atom": 0.5, "unenhanced_sommerfeld_coefficient_mJ_per_K2_per_mol_of_atoms": 1.17, "density_g_per_cm3": 8.32, "volume_Å3_per_atom": 13.01, "magnetic_order": "none", "dimensions_of_bonding": 3, "is_polar": false, "nearest_neighbours_Å": {"Ni–As": 2.3}, "neighbours": {"Ni1": "6 As (2 at 2.40 and 4 at 2.49 Å) and 2 Ni at 2.56 Å [NiAs₆ octahedron, angles 85 to 95°]", "Ni2": "4 As (2 at 2.39 and 2 at 2.40 Å) and 8 Ni (4 at 2.57 and 4 at 2.71 Å)", "Ni3": "5 As (1 at 2.36, 2 at 2.40 and 2 at 2.43 Å) and 4 Ni (1 at 2.56, 2 at 2.57 and 1 at 2.68 Å)", "Ni4": "5 As (1 at 2.30, 2 at 2.41 and 2 at 2.59 Å) and 5 Ni (1 at 2.68, 2 at 2.71 and 2 at 2.79 Å)", "As1": "7 Ni (1 at 2.36, 4 at 2.40 and 2 at 2.41 Å)", "As2": "8 Ni at 2.30 to 2.59 Å"}, "lowest_mixture_of_other_formulas": [{"formula": "Ni11As8", "space_group": "P4_12_12", "share_of_atoms": 0.834, "formation_energy_eV_per_atom": -0.309, "structure_is_from": "the Materials Project"}, {"formula": "Ni12As5", "space_group": "I4/m", "share_of_atoms": 0.166, "formation_energy_eV_per_atom": -0.224, "structure_is_by_analogy": true}], "energy_above_that_mixture_meV_per_atom": 82}, "measured": ["Measured on Ni3As2 (tetragonal): density 7.86 g/cm³ (273 K)."], "notes_on_the_results": {"notes": ["Through its 4 to 6 As, each Ni shares faces with 0 to 2 Ni, edges with 8 to 11 Ni, and corners with 10 to 18 Ni (Ni–As–Ni 118 to 163°).", "Another structure of this formula, one from Alexandria in space group Ibam, lies 52 meV per atom below the crystal. That structure has a formation energy of −0.265 eV per atom and 13.2 Å³ per atom, and is listed with 10 atoms in its primitive cell. On its own mesh of k-points, that structure's gap is zero in r²SCAN.", "The relaxed crystal is itself among the listed phases, one built by analogy with a form of Mn₃As₂.", "No lower state came from starting with parallel or opposed spins."]}, "run_times": {"relaxation_and_ground_state": ["The learned potential PET-OMat, first guess at the structure, which DFT may not use (10 atoms): 6 s on 4 vCPUs (AMD EPYC).", "r²SCAN single point, 2 runs (10 atoms): 20 s (81 k-points, spin-polarised) and 27 s (240 k-points, light settings) on 4 vCPUs (Intel Xeon).", "r²SCAN single point, 13 runs: from 10 s to 25 s (both of those: 10 atoms, 240 k-points, spin-polarised, light settings) on 16 vCPUs (Intel Xeon), summing to 3.0 min.", "r²SCAN relaxation, 2 runs (10 atoms): 19 s (756 k-points, 4 steps) and 26 s (300 k-points, 6 steps) on 16 vCPUs (Intel Xeon).", "r²SCAN single point with band energies (10 atoms, 375 k-points, bands at 482 k-points): 22 s on 16 vCPUs (Intel Xeon).", "Together these used 69 vCPU-minutes."]}}